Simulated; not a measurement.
{"formula": "Ag2BO2F", "space_group": "Cmcm", "property": "band gap under pressure", "method": {"name": "r²SCAN, from cells of slightly less and more volume with the shape and atoms relaxed, at 0 K", "program": "dft", "known_error": "In our tests of r²SCAN on nine mostly stiff crystals without moments, the gap's dE/d ln V was on average 1.0 eV from the measured one and its dE/dP 7 meV per GPa, though a soft crystal's error per GPa can be many times that."}, "notes": ["The remaining notes are on the crystal's structure and ground state.", "r²SCAN puts Cu's and Ag's filled d levels too high, so such a compound's gap is typically 0.8 to 1.5 eV too narrow, and can close."], "caution": "Some of these results are doubtful; see the notes after them.", "structure": {"cell": {"a": 10.255, "b": 6.359, "c": 5.528}, "sites": [["Ag", "8g", 0.2227, 0.0675, 0.25], ["B", "4c", 0, 0.6891, 0.25], ["O", "8g", 0.1177, 0.7819, 0.25], ["F", "4c", 0, 0.4713, 0.25]], "relaxed_in": "r²SCAN", "starting_structure": "a calculated one from the Alexandria database"}, "values": {"gap_slope_with_pressure_meV_per_GPa": null, "gap_slope_with_log_volume_eV": null, "least_direct_gap_slope_with_log_volume_eV": -5.62, "hydrostatic_bulk_modulus_GPa": 10.5}, "ground_state": {"method": "r²SCAN", "program": "dft", "energy_above_hull_meV_per_atom": 89, "band_gap_eV": 1.52, "magnetic_order": "none"}, "notes_on_the_results": {"notes": ["With 2% less and more volume (steps of 0.02 in ln V), and the shape and atoms relaxed, the pressure changes by +0.16 and −0.26 GPa, which is a bulk modulus of 10.5 GPa. Each 1% of volume changes a by −0.70%, b by 1.08% and c by 0.62%.", "The r²SCAN gap changes by +74 meV when squeezed and by −110 meV when stretched. Those make no single slope, as the top of the valence bands moves to another k-point when squeezed. The squeezed side alone gives a dE/d ln V of −3.70 eV and the stretched side −5.51, and neither counts as a result.", "The least direct gap changes by +115 meV when squeezed and by −110 meV when stretched, so its dE/d ln V is −5.62 eV and its dE/dP is 535.6 meV per GPa.", "Its elastic constants didn't settle whether the structure is mechanically stable, and these results are for it with its symmetry kept."]}, "run_times": {"this_property": ["r²SCAN relaxation in a fixed cell, 8 runs (12 atoms, 216 k-points): from 8 s (2 steps) to 16 s (7 steps) on 16 vCPUs (AMD EPYC), summing to 94 s.", "r²SCAN single point with band energies, 3 runs (12 atoms): from 9 s (48 k-points, bands at 35 k-points) to 12 s (75 k-points, bands at 51 k-points) on 4 vCPUs (AMD EPYC), summing to 30 s.", "Together these used 27 vCPU-minutes."]}}